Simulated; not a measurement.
{"material": "amorphous Si₀.₆Sr₀.₄O₁.₆ on GaN", "family": "amorphous insulators on GaN and silicon carbide", "design": {"channel": "GaN", "host": "Si", "guest": "Sr", "share": 0.4, "nitrogen": 0}, "what": "band alignment of amorphous Si₀.₆Sr₀.₄O₁.₆ on GaN(0001)", "method": "The line-up is the mean of 10 stacks in r²SCAN, and the insulator's edges are the median of 6 vibrating cells in dielectric-dependent PBE0. All were quenched with the learned potential PET-MAD. The channel's edges are HSE06's, with spin–orbit coupling. The code is our DFT code, but for the channel's lattice and spin–orbit shift and the permittivity, which are VASP's. The interfaces are abrupt, with no interlayer. A stack has a gap if r²SCAN gives it over 0.3 eV at its one k-point. The others are averaged in, and the barriers are unsound if they are the majority. The optical permittivity is from r²SCAN in VASP.", "check_against_measurements": {"summary": "Barriers for holes were compared with 18 photoemission values from three groups, mostly of simple oxides on GaN. A change of insulator within one group's values was 0.63 eV off, against 1.03 eV for predicting no change, but among the metal oxides alone it was hardly better than predicting no change. Barriers for electrons failed the same check (1.6 eV off, no better than no change), and oxynitrides, the interface's own dipole and the other properties are unchecked.", "properties": {"barrier for holes": {"bar": "missed, with an error in a change of 0.63 eV, where 0.5 was allowed and predicting no change gives 1.03", "least_change_taken_as_resolved": "0.65 eV"}}, "failed": {"barrier for electrons": "an error in a change of 1.63 eV, against a bar of 0.50 and 1.60 for predicting no change"}}, "known_limit": "Against 12 measured cases on GaN and SiC, ten of this method's conduction edges were within about 0.8 eV, as often high as low. MgO's was about 3 eV too low, and that of an oxide of Al and Ti 1.5 eV too high. So a change in the barrier for electrons between insulators was no better than predicting none.", "caveats": ["By our own rule, a cell is partly crystallised if its cations' strongest Bragg peak is over half a perfect crystal's. Glassy ones have 0.15 to 0.4 of it, and some lie between.", "The hybrid's gaps of these glasses can miss those of real films by about 2 eV either way. Silica's is 9.9 eV against a measured 8.9 (Afanas'ev and Stesmans, 2000), and MgO's barriers on GaN are 2.3 eV for holes and 0.1 for electrons, against a measured 1.2 and 2.8 (Supardan and colleagues, 2019)."], "against_photoemission": "This very pair wasn't compared. In the check's SiO₂ on GaN, the barrier for holes is within 0.1 eV of the median of 2 series of measurements (whose values span 1.2 eV). This design may miss by another amount.", "percent_of_stacks_with_a_gap": 100.0, "channel_gap_ev": 3.154, "values": {"electron_barrier_ev": 2.651, "hole_barrier_ev": 1.912, "insulator_gap_ev": 7.717, "density_g_cm3": 3.243, "optical_permittivity": 2.508}, "standard_errors_of_sampling": {"electron_barrier_ev": 0.193, "hole_barrier_ev": 0.2, "insulator_gap_ev": 0.084, "density_g_cm3": 0.042, "optical_permittivity": 0.022}, "partly_crystallised_but_counted_with_the_rest": {"stacks": "0 of 10", "cells_of_the_glass": "0 of 6"}, "definitions": "The barrier for holes is the channel's valence edge less the insulator's, and that for electrons is the insulator's conduction edge less the channel's. By our own rule, the glass's valence edge passes over one filled level for every 20 anions, which in oxides usually puts it 0.2 to 0.7 eV under the highest, and with nitrogen can put it further. Its conduction edge passes over up to as many empty levels that are spread over fewer than ten atoms.", "run_times": ["r²SCAN and HSE06 on the channel's crystal in our DFT code (4 atoms): 11 s on 16 vCPUs (Intel Xeon).", "melt, quench and vibrations of the glass with PET-MAD, 6 runs (112 atoms): 1,061 to 1,990 s each on 4 vCPUs (AMD EPYC, Intel Xeon).", "r²SCAN relaxation of the glass in our DFT code, 6 runs (112 atoms): 178 to 519 s each on 16 vCPUs (AMD EPYC, Intel Xeon).", "levels of the glass in our DFT code, once with HSE06 and twice with dielectric-dependent PBE0, 6 runs (112 atoms): 252 to 807 s each on 16 vCPUs (AMD EPYC).", "melt and quench of the insulator on the channel with PET-MAD, 10 runs (294 atoms): 1,393 to 2,003 s each on 16 vCPUs (AMD EPYC).", "r²SCAN relaxation of the stack in our DFT code, 10 runs (384 atoms): 543 to 762 s each on 16 vCPUs (AMD EPYC, Intel Xeon)."]}